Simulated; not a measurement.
{"series": "Defects on As's site in GaAs, at a charge of +2, as scatterers of heat", "what_changes": "the guest", "about": "These values are gathered from the members' own records, and the series may have further members that aren't given here. A pair of members is compared in the methods that have both. The methods disagree on it if two put it in opposite orders, each by more than any stated margin, and it's otherwise too close to tell if one is within that margin. Signs are counted likewise. A percentage is null where the mean size is within the margin. Agreement between methods doesn't show that they're right.", "quantities": [{"quantity": "the thermal resistivity that 1e20 defects per cm³ add at 300 K, in m K/kW", "methods_and_checks": ["Each value is from VASP's force constants in that method, our T-matrix for one defect, and phono3py's Boltzmann equation, with our own sum over the three lowest branches. HSE06 and PBEsol take part of their force constants from r²SCAN, so the three aren't independent. Scattering by free carriers is left out, and for dopants that give them the measured added resistivity is typically four times r²SCAN's. For other impurities r²SCAN's is typically off by a factor of 1.6, either way. Both missed our pass mark of 1.5. Defects nearly always lower the conductivity, so the tally of signs says little here."], "members": [{"member": "H", "note": "It's rough in every method, for a reason that its own record gives. In r²SCAN the guest has moved 0.7 Å off the site of the As that it replaces, so it isn't a plain substitution.", "r²SCAN": 44.0, "HSE06": 41.3, "PBEsol": 57.8}, {"member": "F", "note": "In r²SCAN the guest has moved 0.8 Å off the site of the As that it replaces, so it isn't a plain substitution.", "r²SCAN": 31.6, "HSE06": 29.1, "PBEsol": 34.9}, {"member": "Cl", "note": "It's rough in r²SCAN and HSE06, for a reason that its own record gives.", "r²SCAN": 26.4, "HSE06": 27.6, "PBEsol": 25.0}, {"member": "Br", "r²SCAN": 16.4, "HSE06": 16.5, "PBEsol": 16.4}, {"member": "I", "r²SCAN": 18.4, "HSE06": 18.2, "PBEsol": 20.0}], "agreement": {"all methods": {"on_each_member's_sign": {"agree": 5, "disagree": 0}, "on_each_pair's_order": {"agree": 10, "disagree": 0}}, "HSE06 against r²SCAN": {"on_each_member's_sign": {"agree": 5, "disagree": 0}, "on_each_pair's_order": {"agree": 10, "disagree": 0}, "mean_difference": -0.82, "mean_absolute_difference_as_percent_of_the_mean_size": 4.9, "mean_absolute_difference_in_changes_between_members_as_percent_of_their_mean_size": 15.2}, "PBEsol against r²SCAN": {"on_each_member's_sign": {"agree": 5, "disagree": 0}, "on_each_pair's_order": {"agree": 10, "disagree": 0}, "mean_difference": 3.46, "mean_absolute_difference_as_percent_of_the_mean_size": 14.7, "mean_absolute_difference_in_changes_between_members_as_percent_of_their_mean_size": 49.3}}}, {"quantity": "the fall in the conductivity, as a mean over directions, at 300 K with 1e20 defects per cm³, in per cent", "methods_and_checks": ["Each value is from VASP's force constants in that method, our T-matrix for one defect, and phono3py's Boltzmann equation, with our own sum over the three lowest branches. HSE06 and PBEsol take part of their force constants from r²SCAN, so the three aren't independent. Scattering by free carriers is left out, and for dopants that give them the measured added resistivity is typically four times r²SCAN's. For other impurities r²SCAN's is typically off by a factor of 1.6, either way. Both missed our pass mark of 1.5. Defects nearly always lower the conductivity, so the tally of signs says little here."], "members": [{"member": "H", "note": "It's rough in every method, for a reason that its own record gives. In r²SCAN the guest has moved 0.7 Å off the site of the As that it replaces, so it isn't a plain substitution.", "r²SCAN": 65.5, "HSE06": 66.0, "PBEsol": 68.1}, {"member": "F", "note": "In r²SCAN the guest has moved 0.8 Å off the site of the As that it replaces, so it isn't a plain substitution.", "r²SCAN": 57.7, "HSE06": 57.7, "PBEsol": 56.3}, {"member": "Cl", "note": "It's rough in r²SCAN and HSE06, for a reason that its own record gives.", "r²SCAN": 53.3, "HSE06": 56.4, "PBEsol": 48.0}, {"member": "Br", "r²SCAN": 41.4, "HSE06": 43.6, "PBEsol": 37.7}, {"member": "I", "r²SCAN": 44.3, "HSE06": 46.1, "PBEsol": 42.5}], "agreement": {"margin": 1.0, "all methods": {"on_each_member's_sign": {"agree": 5, "disagree": 0}, "on_each_pair's_order": {"agree": 10, "disagree": 0}}, "HSE06 against r²SCAN": {"on_each_member's_sign": {"agree": 5, "disagree": 0}, "on_each_pair's_order": {"agree": 10, "disagree": 0}, "mean_difference": 1.52, "mean_absolute_difference_as_percent_of_the_mean_size": 2.9, "mean_absolute_difference_in_changes_between_members_as_percent_of_their_mean_size": 12.8}, "PBEsol against r²SCAN": {"on_each_member's_sign": {"agree": 5, "disagree": 0}, "on_each_pair's_order": {"agree": 10, "disagree": 0}, "mean_difference": -1.92, "mean_absolute_difference_as_percent_of_the_mean_size": 5.6, "mean_absolute_difference_in_changes_between_members_as_percent_of_their_mean_size": 29.4}}}, {"quantity": "the guest's mean stiffness against being moved alone, as a change in per cent from that of the atom that it replaces", "methods_and_checks": ["Each value is from VASP's force constants in that method, our T-matrix for one defect, and phono3py's Boltzmann equation, with our own sum over the three lowest branches. HSE06 and PBEsol take part of their force constants from r²SCAN, so the three aren't independent. Scattering by free carriers is left out, and for dopants that give them the measured added resistivity is typically four times r²SCAN's. For other impurities r²SCAN's is typically off by a factor of 1.6, either way. Both missed our pass mark of 1.5."], "members": [{"member": "H", "note": "It's rough in every method, for a reason that its own record gives. In r²SCAN the guest has moved 0.7 Å off the site of the As that it replaces, so it isn't a plain substitution.", "r²SCAN": -65.0, "HSE06": -66.0, "PBEsol": -68.0}, {"member": "F", "note": "In r²SCAN the guest has moved 0.8 Å off the site of the As that it replaces, so it isn't a plain substitution.", "r²SCAN": -72.0, "HSE06": -74.0, "PBEsol": -72.0}, {"member": "Cl", "note": "It's rough in r²SCAN and HSE06, for a reason that its own record gives.", "r²SCAN": -85.0, "HSE06": -86.0, "PBEsol": -85.0}, {"member": "Br", "r²SCAN": -76.0, "HSE06": -77.0, "PBEsol": -76.0}, {"member": "I", "r²SCAN": -62.0, "HSE06": -64.0, "PBEsol": -63.0}], "agreement": {"margin": 2.0, "all methods": {"on_each_member's_sign": {"agree": 5, "disagree": 0}, "on_each_pair's_order": {"agree": 9, "disagree": 0, "too_close_to_tell": 1}}, "HSE06 against r²SCAN": {"on_each_member's_sign": {"agree": 5, "disagree": 0}, "on_each_pair's_order": {"agree": 9, "disagree": 0, "too_close_to_tell": 1}, "mean_difference": -1.4, "mean_absolute_difference_as_percent_of_the_mean_size": 1.9, "mean_absolute_difference_in_changes_between_members_as_percent_of_their_mean_size": 5.3}, "PBEsol against r²SCAN": {"on_each_member's_sign": {"agree": 5, "disagree": 0}, "on_each_pair's_order": {"agree": 10, "disagree": 0}, "mean_difference": -0.8, "mean_absolute_difference_as_percent_of_the_mean_size": 1.1, "mean_absolute_difference_in_changes_between_members_as_percent_of_their_mean_size": 12.3}}}]}